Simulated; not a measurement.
{"material": "A free film of non-polar orthorhombic (Pbcn) HfO2 with (001) faces, 2 layers of cations thick, at its crystal's own lattice, bare", "series": ["A free film of HfO2 with faces that come from the fluorite cube's {100}, 2 layers of cations thick, at its crystal's own lattice, bare. What changes is the phase and its face.", "A free film of non-polar orthorhombic (Pbcn) HfO2 with (001) faces, at its crystal's own lattice, bare. What changes is the thickness.", "A free film of a compound in the phase non-polar orthorhombic (Pbcn) with (001) faces, 2 layers of cations thick, at its crystal's own lattice, bare. What changes is the compound."], "method": "Plane-wave PAW DFT in VASP 6.6.1, with static nuclei and a 600 eV cutoff, on a neutral periodic film of Hf4O8 with 14 Å of vacuum and a dipole correction. It was cut from the crystal's r²SCAN+rVV10 structure (indexed on a cell of 4.899, 5.708 and 5.204 Å at 90.0°, 90.0° and 90.0°), with a face of 4.899 × 5.708 Å at 90.0°. Energies are on a 2×2 k-mesh that is shifted off Γ. Levels are on a 2×2 one with Γ, which can miss a band's edge, and so are HSE06's energies, as differences from r²SCAN+rVV10's. One-shot HSE06 is HSE06's energy and levels on r²SCAN+rVV10's orbitals, without self-consistency. There is no vibrational energy, substrate or electrode. The learned potential PET-MAD, with an electrostatic term of ours, relaxed 183 arrangements of a face on 1 cut between the layers of cations, with the inside held, and then 16 whole films. With its steps, r²SCAN+rVV10 relaxed 3 structures, and this is the lowest. The others ended +0.00 and +0.48 eV from it. One that only DFT keeps may have little or no barrier against leaving its phase. No larger cell was searched, and no other phase unless the film fell into it. Every atom was free, with no symmetry. The other functionals' values are single points on that structure and on its crystal's. By our own marks, a film keeps its phase if at most a twentieth of its middle layers' bonds break, as few are new, and as vectors they lie within 0.35 Å of the crystal's on average. A bond that moves by over 1.2 Å counts as broken.", "known_errors": ["r²SCAN+rVV10's bare surface energies, as means over Wulff shapes, against 17 measured on oxides, nearly all by calorimetry on powders: 28% off on average (our mark is 25%), and 7 are too large in size; the changes between them are 79% off (mark 50%), and 37 of 49 go the right way. This missed our marks. The measurements disagree too: monoclinic ZrO2 has 3.45 J/m² by its heat of solution (Radha et al., 2009), and 1.93 by that of adsorbing water (Drazin and Castro, 2015).", "r²SCAN+rVV10's shifts of the outer atoms, against 18 from diffraction on TiO2, Al2O3, MgO and ZnO: 64% off on average (our mark is 40%), and 12 are too large in size; 16 of 18 have the right sign. This missed our marks.", "The crystals' ionisation energies in HSE06, one-shot or self-consistent, against 9 from photoemission on oxides and GaN: 7% off on average (our mark is 10%), and 3 are too large in size; the changes between them are 71% off (mark 50%), and 24 of 27 go the right way. This missed our marks.", "A search with twice the effort, from another seed, found a lower form, by over 0.02 J/m², in 0 of 40 bare films that keep their phase. The largest gain was 0.00 J/m², or 0% of their mean surface energy.", "The records give the forms so found, but a film with no such start may have missed as much.", "In PBEsol, Quantum ESPRESSO's energies for each area differ from VASP's by 1.1% on average, in 82 of our bare films.", "On average over the 348 of our bare HfO2 films that had both, one-shot HSE06 differs from self-consistent HSE06 by 0.3% in the energy for each area, +0.05 eV (+0.6%) in the ionisation energy and +0.13 eV (+2.5%) in the gap.", "Another code, our DFT code, with its own PAW files, puts the polar, antipolar and tetragonal crystals' r²SCAN+rVV10 energies over the monoclinic's within 2.1 meV per cation of VASP's, and within 3.5%."], "doubts": ["Some of these results are doubtful; see the notes after them."], "thickness_at_the_crystal's_density_nm": 0.52, "r²SCAN+rVV10_phase": "Of the 12 bonds that its middle has as cut, it has broken 6, and it has made 0 new. As vectors they lie 1.20 Å from the crystal's. The coordination there is 4.9. So it has left its phase, as it was cut.", "energies": {"about": "The film's energy over that of its crystal, for the area of its two faces, so it's their mean.", "excess_energy_J_per_m2": {"r²SCAN+rVV10": 1.699, "r²SCAN": 1.484, "PBEsol": 1.362, "LDA": 1.571, "one-shot HSE06": 1.333, "HSE06": 1.327, "spread_as_percent_of_the_main_value": 22}, "the_compound's_usual_phase": "monoclinic (P2₁/c)", "the_film's_energy_over_that_phase's_crystal_meV_per_cation": {"r²SCAN+rVV10": 1603.3, "r²SCAN": 1387.9, "PBEsol": 1322.1, "LDA": 1556.0, "one-shot HSE06": 1228.7, "HSE06": 1223.8}, "its_own_crystal's_part_of_that_meV_per_cation": {"r²SCAN+rVV10": 120.4, "r²SCAN": 92.7, "PBEsol": 133.1, "LDA": 184.9, "one-shot HSE06": 65.4, "HSE06": 65.5}}, "r²SCAN+rVV10_stress": {"about": "The film's stress beyond its crystal's, as the mean of its two faces. It's positive where a face would shrink, and x is along the cell's first axis.", "excess_stress_N_per_m": {"xx": 0.34, "yy": 3.4, "xy": 4.89}}, "levels_eV": {"the_top's_vacuum_over_the_bottom's": {"r²SCAN+rVV10": 0.0, "r²SCAN": 0.0, "PBEsol": 0.0, "LDA": 0.0, "HSE06": 0.0}, "about_the_edges": "Against the vacuum beside each face. The film's own edges are its last filled and first empty levels, wherever in the film they lie.", "the_film's_own_edges": {"r²SCAN+rVV10": {"top": {"ionisation_energy": 7.09, "electron_affinity": 2.35}, "bottom": {"ionisation_energy": 7.09, "electron_affinity": 2.35}, "gap": 4.75}, "one-shot HSE06": {"top": {"ionisation_energy": 7.86, "electron_affinity": 2.07}, "bottom": {"ionisation_energy": 7.85, "electron_affinity": 2.07}, "gap": 5.78}, "HSE06": {"top": {"ionisation_energy": 7.79, "electron_affinity": 2.11}, "bottom": {"ionisation_energy": 7.79, "electron_affinity": 2.11}, "gap": 5.68}}}, "r²SCAN+rVV10_structure": {"about": "Coordinations are Hoppe's effective ones, with their weighted bond lengths. An anion's charge is Bader's, with its hydrogens'. A face's anions are those down to 1.2 Å under its outer layer of cations.", "space_group_within_0.05_A": "P-1", "its_cut_leaves_two_like_faces": true, "the_crystal": {"coordination": 5.9, "bond_A": 2.081, "bader_charge_e": 2.67, "anions": ["8 O on 3 cations at 2.09 Å, -1.33 e"]}, "layers_of_cations_from_the_top": {"coordination": [4.9, 4.9], "bond_A": [2.035, 2.035], "bader_charge_e": [2.59, 2.59]}, "spacings_between_them_A": [2.731], "their_changes_from_the_crystal's_percent": [4.9], "each_face's_anions_and_any_foreign_ones_inside": {"top": ["2 O on 2 cations at 2.03 Å, -1.30 e", "2 O on 3 cations at 2.05 Å, -1.29 e"], "bottom": ["2 O on 2 cations at 2.03 Å, -1.30 e", "2 O on 3 cations at 2.05 Å, -1.29 e"]}, "cell_A": [[4.899, 0.0, 0.0], [0.0, 5.708, 0.0], [0.0, 0.0, 18.2]], "fractional_positions": {"O": "0.3351 0.1142 0.6163; 0.8351 0.6142 0.6163; 0.3127 0.5800 0.5369; 0.8127 0.0800 0.5369; 0.6889 0.4213 0.4631; 0.1889 0.9213 0.4631; 0.6665 0.8871 0.3837; 0.1665 0.3871 0.3837", "Hf": "0.6005 0.3627 0.5750; 0.1005 0.8627 0.5750; 0.9011 0.1386 0.4250; 0.4011 0.6386 0.4250"}}, "notes_on_the_results": {"doubts": ["This film has left the phase that it was cut from, so its values are those of what it became, and its energy for each area isn't that phase's surface energy. "]}, "run_times": ["a crystal's r²SCAN+rVV10 relaxation in VASP, with steps from PET-MAD, 3 runs (12 to 24 atoms): 415 to 482 s each on 16 vCPUs (AMD EPYC).", "a search of the faces with the learned potential PET-MAD, 2 runs (12 atoms): 74 to 92 s each on 16 vCPUs (AMD EPYC).", "a film's r²SCAN+rVV10 relaxation in VASP, with steps from PET-MAD, 3 runs (12 atoms): 269 to 475 s each on 8 vCPUs (AMD EPYC).", "a film's single points in VASP, in r²SCAN+rVV10, r²SCAN, PBEsol and the LDA, with Bader's charges by critic2 (12 atoms): 243 s on 8 vCPUs (AMD EPYC).", "a film's one-shot HSE06 single point in VASP, after one in r²SCAN+rVV10 (12 atoms): 79 s on 16 vCPUs (AMD EPYC).", "a film's HSE06 single point in VASP, after one in r²SCAN+rVV10 (12 atoms): 517 s on 16 vCPUs (AMD EPYC).", "a crystal's single points in VASP, in r²SCAN+rVV10, r²SCAN, PBEsol and the LDA, with Bader's charges by critic2 (12 atoms): 202 s on 8 vCPUs (AMD EPYC).", "a crystal's one-shot HSE06 single point in VASP, after one in r²SCAN+rVV10, 3 runs (12 atoms): 113 to 192 s each on 8 vCPUs (AMD EPYC).", "a crystal's HSE06 single point in VASP, after one in r²SCAN+rVV10 (12 atoms): 413 s on 16 vCPUs (Intel Xeon).", "a crystal's single points in VASP, in r²SCAN+rVV10, r²SCAN, PBEsol and the LDA, with Bader's charges by critic2, 2 runs (12 atoms): 176 to 228 s each on 16 vCPUs (AMD EPYC).", "a crystal's HSE06 single point in VASP, after one in r²SCAN+rVV10, 2 runs (12 atoms): 583 to 905 s each on 32 vCPUs (AMD EPYC).", "a crystal's r²SCAN+rVV10 relaxation in VASP, with steps from PET-MAD, 6 runs (12 atoms): 264 to 519 s each on 8 vCPUs (AMD EPYC)."]}